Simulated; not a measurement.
{"what": "the O 1s, Hf 4f and Zr 3d XPS lines at a defect", "defect": "interstitial H", "place": "1.4 Å into the amorphous Hf₀.₅Zr₀.₅O₂ from interface 3, the second interface of SiO₂ with Hf₀.₅Zr₀.₅O₂", "stack": "Hf₀.₅Zr₀.₅O₂/SiO₂ on Si(001)", "series": ["XPS lines: interstitial H in a stack of Hf₀.₅Zr₀.₅O₂/SiO₂ on Si(001), by its depth at interface 3, the second interface of SiO₂ with Hf₀.₅Zr₀.₅O₂"], "model": "The clean cell has 289 atoms and is 10.9 × 10.9 Å in the plane. It repeats 16 Å of Si, 6 Å of amorphous SiO₂, 10 Å of amorphous Hf₀.₅Zr₀.₅O₂ and 6 Å of amorphous SiO₂, with no vacuum. The cell is a periodic stack of 16 Å of Si(001), at its own r²SCAN lattice in the plane, and 10 Å of amorphous Hf₀.₅Zr₀.₅O₂, of about 7.5 g/cm³, with 6 Å of amorphous SiO₂ between them on each side. The channel's two faces have 24 Si–O and 4 Si–H bonds, and 2 Si–Si between their own atoms. The film has just enough oxygen to close every shell. The learned potentials NEP89 and PET-MAD melted the film and cooled it over about 160 ps, with restraints that kept the faces' chosen bonds, the layers and a small dipole, and kept it from crystallising. It was chosen from several such quenches for a clean gap and a weak field in the channel, in r²SCAN, as HfO₂/SiO₂ on Si(001), whose elements were then changed. r²SCAN made and undid 12 defects in it, to let it settle, and relaxed its atoms and its period. A real interface has many local structures, and this is only one model.", "method": "XPS binding energies by ΔSCF in VASP 6.6.1, with plane waves to 420 eV and PAW potentials, in the screened hybrid HSE06, the meta-GGA r²SCAN and the GGA PBEsol, each self-consistent. A binding energy is the total energy with one core electron taken from one atom, less the ground state's, with the atoms held. The valence electrons relax about the hole. The hole is spherical and has no spin, and the other core electrons are frozen, so there are no multiplets, spin–orbit splittings, satellites or widths. The structures were relaxed beforehand in our DFT code's HSE06. The runs have the one k-point (¼, ¼, ¼). The electron leaves the cell, and the hole's periodic images are removed by this study's own solution of Komsa and Pasquarello's model, with the layers' calculated optical permittivities. That leaves a lone hole at its nearest interface, with the thick layer on each side going on for ever, and with any layer of under 8.5 Å between them as it is. No layer has free carriers. The defect has the lowest form that a search found near its site, from starts that were built by rule or proposed by learned potentials. It's named as it was built, and its bonds show what it became. Only a few of the added and near atoms have a hole. Most near ones were picked for a bond to an added atom or for the largest change of their potential in our DFT code, so they aren't typical. Each charge has the spin that a search for lower electronic states found in our DFT code, and keeps it with the hole. Of the charges that stayed at the defect, those given are up to three that HSE06 has lowest as the Fermi level crosses the gap of Si, with the one at its top, and the neutral one of a bare O vacancy. None under −4 was tried, and those over +4 only for some impurities and added protons. The defect's own images are removed by that model too, with static permittivities, and its cell is lined up with the clean stack at the far atoms. The PAW files are H, Hf_sv_GW, O, Si_GW and Zr_sv. VASP's warning from BRMIX comes once, as a charged cell's run starts from neutral atoms' densities, and is harmless there. Where mixing didn't settle, a run went on by direct minimisation, and any error from FEXCP is that first try's.", "known_errors": "Against measurements, this study's HSE06 values (r²SCAN's at metals) were off on average by 0.32 eV (28.4%) in 55 shifts of atoms at interfaces or defects (with the right sign in 50 of the 51 of 0.3 eV or more), 0.33 eV (12.1%) in 16 shifts between layers (with the right sign in 16 of the 16 of 0.3 eV or more) and 0.42 eV (42% of a typical shift of 1 eV) in 38 lines counted from another element's or from a metal's Fermi level. Our marks are 25% with nine right signs in ten for each of the first two groups, and 0.5 eV for the third. By those, the first misses. Without GeO₂'s values, whose miss led us to change Ge's PAW file, the first group was 0.29 eV (26.6%) off, and the first misses. 49 more measured values have no calculated one. A measured peak's assignment to a bonding is itself often inferred, and some were measured on another shell, as Ga's and Ge's 3d. Of the shifts in the first two groups, O's 12 were 0.50 eV (32.1%) off. As a test of the frozen core, HSE06's shifts between gas molecules were set against all-electron ΔSCF in PySCF: O 1s was, on average over 15 shifts, 0.02 eV (1%) off; Hf 4f was, on average over 3 shifts, 0.29 eV (21%) too large; Zr 3d was, in one shift, 0.09 eV (4%) too large. In r²SCAN, a cell of twice the area moved six shifts in three clean stacks by up to 0.04 eV (4% of a shift of 1 eV), and a 4 × 4 mesh of k-points by up to 0.01. A shift between two layers includes this model's interface dipole. Its error can only be judged from the band offsets, which have the functional's own error too. In our DFT code's HSE06 its barrier for holes from Si into amorphous SiO₂, as a mean over its interfaces, is 0.60 eV (13%) under the median of 4 laboratories' measurements. Over this study's defects the size checks average 0.02, 0.03 and 0.07 eV at charges 0, ±1 and ±2 (about 9, 3 and 6% of the initial-state changes), though far-reaching forms have none. At ±3 and ±4, where few have one, the correction for the defect's images averages 0.4 eV (25%). No higher charge has one, so those are the least sure. ", "notes": ["With the defect in charge −1, O137 lies 1.4 Å from its own site in the clean stack; 7 bonds beyond the defect's own atoms have formed or broken, so the changes include a rearrangement of the stack.", "The Fermi levels given are this cell's. With the changes of HSE06's energies in a cell of twice the area, another charge is the lowest over 12% of the gap.", "A hole and its periodic images can pull an empty level under the filled ones, and the lowest state then has electrons in that level, which sudden photoemission need not put there. Where that happened or was likely, or the run didn't settle, the value is instead that of the state which direct minimisation reaches from the ground state's orbitals, with no empty bands, of which VASP warns. That is so in HSE06, r²SCAN and PBEsol for Hf150 in the clean stack, Hf141 in the clean stack, Hf122 in the clean stack, Zr174 in the clean stack, Zr283 in the clean stack, Zr136 in the clean stack, O270 in the clean stack, Hf126 in the clean stack, Zr148 in the clean stack, O137 in charge +1, Hf126 in charge +1, Zr148 in charge +1, Hf126 in charge −1 and Zr148 in charge −1, and in r²SCAN and PBEsol for O196 in the clean stack, O142 in the clean stack and O137 in the clean stack."], "conventions": "A shift is positive where the binding energy is higher, and counts from a layer's mean line in the clean stack: O 1s from that of the amorphous SiO₂ between interfaces 1 and 2 and Hf 4f and Zr 3d from that of the amorphous Hf₀.₅Zr₀.₅O₂. A mean line is that of the layer's regular inner atoms, with their mean initial state and the mean screening of up to three of them. A shift's initial-state part is that of the core's Kohn–Sham level in the ground state, and its final-state part is the rest, which comes from how the hole is screened. Each binding energy is calculated as a difference from the same line in a gas, and put on an absolute scale by the measured O 1s at 539.9 eV in H₂O (as given in Huang, J. Chem. Theory Comput., 20, 7990, 2024). A shift uses no measured value. The valence edge of Si is its bulk's, at the layer's middle in the clean stack, in each functional's own bands, and a crystal's includes spin–orbit coupling. Its distance from this cell's last filled level is our DFT code's, with r²SCAN's for PBEsol. A measurement from the Fermi level is higher by that level's height over the edge. An IAO charge is an atom's charge in our DFT code's intrinsic atomic orbitals, in HSE06, without the hole. Atoms keep their numbers in the clean stack. A depth counts from the plane that divides two layers, which an interface's own atoms can lie on either side of. Interface 1 is the upper (001) face of Si under SiO₂. Interface 2 is the first interface of SiO₂ with Hf₀.₅Zr₀.₅O₂. Interface 3 is the second interface of SiO₂ with Hf₀.₅Zr₀.₅O₂. Interface 4 is the lower (001) face of Si under SiO₂. Added atoms follow the last. A change is an atom's binding energy with the defect, less its own in the clean stack. Places in Å count from the defect's centre, with z across the layers. A size check is what a cell of twice the area, relaxed again, would add to a line's initial-state part, going by the potential at that atom in our DFT code's HSE06. The values don't include it.", "mean_lines_of_the_clean_stack": [{"line": "O 1s", "layer": "amorphous SiO₂ between interfaces 1 and 2", "inner_atoms": 14, "of_which_a_hole_counts_in_the_mean": 3, "shift_eV": "the zero", "O 1s binding energy from the valence edge of Si, eV": {"HSE06": 531.98, "r²SCAN": 532.29, "PBEsol": 532.45}, "standard_deviation_of_their_initial_state_shifts_in_PBEsol_eV": 0.16, "slope_of_the_layer's_initial_state_shifts_along_z_in_PBEsol_eV_per_nm": -0.39, "part of the line that is screening by the other layers, in the continuum model, eV": -0.53}, {"line": "Hf 4f", "layer": "amorphous Hf₀.₅Zr₀.₅O₂", "inner_atoms": 7, "of_which_a_hole_counts_in_the_mean": 3, "shift_eV": "the zero", "Hf 4f binding energy from the valence edge of Si, less that of gaseous HfF₄ from the vacuum, eV": {"HSE06": -8.46, "r²SCAN": -8.16, "PBEsol": -8.05}, "standard_deviation_of_their_initial_state_shifts_in_PBEsol_eV": 0.22, "slope_of_the_layer's_initial_state_shifts_along_z_in_PBEsol_eV_per_nm": 0.14, "part of the line that is screening by the other layers, in the continuum model, eV": 0.01}, {"line": "Zr 3d", "layer": "amorphous Hf₀.₅Zr₀.₅O₂", "inner_atoms": 8, "of_which_a_hole_counts_in_the_mean": 3, "shift_eV": "the zero", "Zr 3d binding energy from the valence edge of Si, less that of gaseous ZrF₄ from the vacuum, eV": {"HSE06": -8.63, "r²SCAN": -8.32, "PBEsol": -8.22}, "standard_deviation_of_their_initial_state_shifts_in_PBEsol_eV": 0.2, "slope_of_the_layer's_initial_state_shifts_along_z_in_PBEsol_eV_per_nm": 0.14, "part of the line that is screening by the other layers, in the continuum model, eV": 0.01}, {"line": "O 1s", "layer": "amorphous Hf₀.₅Zr₀.₅O₂", "inner_atoms": 27, "of_which_a_hole_counts_in_the_mean": 3, "shift_eV": {"HSE06": -1.46, "r²SCAN": -1.52, "PBEsol": -1.44}, "O 1s binding energy from the valence edge of Si, eV": {"HSE06": 530.52, "r²SCAN": 530.77, "PBEsol": 531.01}, "standard_deviation_of_their_initial_state_shifts_in_PBEsol_eV": 0.22, "slope_of_the_layer's_initial_state_shifts_along_z_in_PBEsol_eV_per_nm": 0.14, "part of the line that is screening by the other layers, in the continuum model, eV": 0.01}, {"line": "O 1s", "layer": "amorphous SiO₂ between interfaces 3 and 4", "inner_atoms": 16, "of_which_a_hole_counts_in_the_mean": 3, "shift_eV": {"HSE06": 0.0, "r²SCAN": -0.01, "PBEsol": -0.03}, "O 1s binding energy from the valence edge of Si, eV": {"HSE06": 531.97, "r²SCAN": 532.28, "PBEsol": 532.43}, "standard_deviation_of_their_initial_state_shifts_in_PBEsol_eV": 0.32, "slope_of_the_layer's_initial_state_shifts_along_z_in_PBEsol_eV_per_nm": -0.11, "part of the line that is screening by the other layers, in the continuum model, eV": -0.56}], "the_same_atoms_in_the_clean_stack": [{"atom": "O137", "place": "2.6 Å into the amorphous Hf₀.₅Zr₀.₅O₂ from interface 3", "bonds_angstrom": {"Hf126": 2.003, "Hf204": 2.175, "Zr148": 2.363}, "bond_angles_degrees": [99, 102, 158], "iao_charge": -0.81, "O 1s shift, eV": {"HSE06": -1.7, "r²SCAN": -1.76, "PBEsol": -1.68}, "parts_of_PBEsol's_shift_eV": {"initial_state": -0.24, "final_state": -1.44}}, {"atom": "Hf126", "place": "1.7 Å into the amorphous Hf₀.₅Zr₀.₅O₂ from interface 3", "bonds_angstrom": {"O227": 1.956, "O137": 2.003, "O219": 2.086, "O188": 2.127, "O187": 2.276, "O133": 2.405}, "iao_charge": 1.54, "Hf 4f shift, eV": {"HSE06": 0.33, "r²SCAN": 0.31, "PBEsol": 0.29}, "parts_of_PBEsol's_shift_eV": {"initial_state": 0.23, "final_state": 0.06}}, {"atom": "Zr148", "place": "3.0 Å into the amorphous Hf₀.₅Zr₀.₅O₂ from interface 3", "bonds_angstrom": {"O188": 2.031, "O165": 2.05, "O172": 2.096, "O159": 2.168, "O279": 2.294, "O146": 2.321, "O137": 2.363}, "iao_charge": 1.63, "Zr 3d shift, eV": {"HSE06": 0.28, "r²SCAN": 0.27, "PBEsol": 0.25}, "parts_of_PBEsol's_shift_eV": {"initial_state": 0.32, "final_state": -0.07}}], "with_the_defect": [{"charge": "+1", "net_spin_moment_mu_B": 0, "Fermi levels at which our DFT code's HSE06 has it lowest of the charges that stayed at the defect, in eV over the valence edge of Si where that layer comes nearest, in a gap of 1.13 eV": [0.0, 0.45], "place": "1.4 Å into the amorphous Hf₀.₅Zr₀.₅O₂ from interface 3", "new_bonds_angstrom": {"Hf126–O207": 2.4, "O137–H290": 0.98, "Hf204–O227": 2.6}, "broken_bonds_angstrom": {"Hf123–O193": 3.46}, "atoms_with_a_hole": [{"atom": "O137", "which": "bonded to the added H", "place": "2.1 Å into the amorphous Hf₀.₅Zr₀.₅O₂ from interface 3", "bonds_angstrom": {"H290": 0.976, "Hf126": 2.194, "Zr148": 2.319, "Hf204": 2.48}, "iao_charge": -0.79, "O 1s shift, eV": {"HSE06": 0.21, "r²SCAN": 0.12, "PBEsol": 0.03}, "parts_of_PBEsol's_shift_eV": {"initial_state": 0.64, "final_state": -0.61}, "change_eV": {"HSE06": 1.91, "r²SCAN": 1.88, "PBEsol": 1.71}, "parts_of_PBEsol's_change_eV": {"initial_state": 0.88, "final_state": 0.83}, "size_check_eV": 0.01}, {"atom": "Hf126", "which": "2.8 Å from the defect's centre", "place": "1.5 Å into the amorphous Hf₀.₅Zr₀.₅O₂ from interface 3", "bonds_angstrom": {"O227": 1.999, "O219": 2.081, "O188": 2.132, "O137": 2.194, "O187": 2.223, "O133": 2.265, "O207": 2.399}, "iao_charge": 1.57, "Hf 4f shift, eV": {"HSE06": 0.86, "r²SCAN": 0.81, "PBEsol": 0.73}, "parts_of_PBEsol's_shift_eV": {"initial_state": 0.71, "final_state": 0.02}, "change_eV": {"HSE06": 0.53, "r²SCAN": 0.51, "PBEsol": 0.45}, "parts_of_PBEsol's_change_eV": {"initial_state": 0.48, "final_state": -0.03}, "size_check_eV": 0.06}, {"atom": "Zr148", "which": "2.9 Å from the defect's centre", "place": "3.0 Å into the amorphous Hf₀.₅Zr₀.₅O₂ from interface 3", "bonds_angstrom": {"O165": 2.053, "O188": 2.082, "O172": 2.098, "O159": 2.169, "O279": 2.195, "O137": 2.319, "O146": 2.319}, "iao_charge": 1.65, "Zr 3d shift, eV": {"HSE06": 0.39, "r²SCAN": 0.36, "PBEsol": 0.31}, "parts_of_PBEsol's_shift_eV": {"initial_state": 0.37, "final_state": -0.06}, "change_eV": {"HSE06": 0.11, "r²SCAN": 0.09, "PBEsol": 0.06}, "parts_of_PBEsol's_change_eV": {"initial_state": 0.06, "final_state": 0.0}, "size_check_eV": -0.05}], "near_atoms_angstrom": {"H290": [0.0, 0.0, 0.0], "O137": [-0.66, 0.15, -0.7], "O134": [1.28, -0.54, 1.27], "O240": [1.03, -2.25, -0.66], "O219": [-1.75, -1.96, 0.2], "Si166": [1.55, -2.1, 0.87], "Hf204": [-0.7, -2.2, -1.51], "Hf126": [-2.76, -0.18, -0.16], "Zr148": [-0.58, 2.27, -1.62], "O159": [-0.33, 2.89, 0.45], "Si211": [2.23, 0.57, 2.05], "O210": [1.67, 2.04, 1.75], "O188": [-2.48, 1.79, -0.92], "O172": [1.08, 1.48, -2.64], "O267": [-1.92, 1.48, 2.11], "O193": [-0.36, -1.23, -3.22], "O192": [0.49, -2.94, 1.83]}, "PBEsol's initial-state changes of the near atoms' lines, with no hole, eV": {"O137 1s": 0.88, "O134 1s": 0.44, "O240 1s": 0.07, "O219 1s": 0.12, "Si166 2p": 0.21, "Hf204 4f": 0.12, "Hf126 4f": 0.48, "Zr148 3d": 0.06, "O159 1s": 0.02, "Si211 2p": 0.29, "O210 1s": 0.16, "O188 1s": 0.02, "O172 1s": 0.02, "O267 1s": 0.17, "O193 1s": -0.12, "O192 1s": -0.11}}, {"charge": "−1", "net_spin_moment_mu_B": 0, "Fermi levels at which our DFT code's HSE06 has it lowest of the charges that stayed at the defect, in eV over the valence edge of Si where that layer comes nearest, in a gap of 1.13 eV": [0.46, 1.13], "place": "1.8 Å into the amorphous Hf₀.₅Zr₀.₅O₂ from interface 3", "new_bonds_angstrom": {"O121–Hf239": 2.59, "Hf126–H290": 1.96, "O137–Zr174": 2.34, "O137–Zr283": 2.22, "Zr148–H290": 2.15}, "broken_bonds_angstrom": {"O137–Zr148": 3.17, "O173–Zr208": 3.07, "Zr174–O263": 3.09, "Hf239–O273": 3.12}, "atoms_with_a_hole": [{"atom": "O137", "which": "2.4 Å from the defect's centre", "place": "3.8 Å into the amorphous Hf₀.₅Zr₀.₅O₂ from interface 3", "bonds_angstrom": {"Hf204": 2.075, "Zr283": 2.217, "Zr174": 2.342, "Hf126": 2.475}, "iao_charge": -0.83, "O 1s shift, eV": {"HSE06": -1.59, "r²SCAN": -1.67, "PBEsol": -1.53}, "parts_of_PBEsol's_shift_eV": {"initial_state": 0.03, "final_state": -1.56}, "change_eV": {"HSE06": 0.1, "r²SCAN": 0.09, "PBEsol": 0.15}, "parts_of_PBEsol's_change_eV": {"initial_state": 0.27, "final_state": -0.12}}, {"atom": "Hf126", "which": "bonded to the added H", "place": "1.7 Å into the amorphous Hf₀.₅Zr₀.₅O₂ from interface 3", "bonds_angstrom": {"O227": 1.957, "H290": 1.961, "O219": 2.055, "O188": 2.091, "O187": 2.265, "O133": 2.411, "O137": 2.475}, "iao_charge": 1.46, "Hf 4f shift, eV": {"HSE06": 0.09, "r²SCAN": 0.09, "PBEsol": 0.1}, "parts_of_PBEsol's_shift_eV": {"initial_state": 0.16, "final_state": -0.06}, "change_eV": {"HSE06": -0.24, "r²SCAN": -0.21, "PBEsol": -0.18}, "parts_of_PBEsol's_change_eV": {"initial_state": -0.07, "final_state": -0.11}}, {"atom": "Zr148", "which": "bonded to the added H", "place": "3.0 Å into the amorphous Hf₀.₅Zr₀.₅O₂ from interface 3", "bonds_angstrom": {"O165": 2.034, "O188": 2.045, "O279": 2.134, "O172": 2.136, "H290": 2.153, "O146": 2.222, "O159": 2.225}, "iao_charge": 1.56, "Zr 3d shift, eV": {"HSE06": -0.2, "r²SCAN": -0.16, "PBEsol": -0.13}, "parts_of_PBEsol's_shift_eV": {"initial_state": -0.06, "final_state": -0.07}, "change_eV": {"HSE06": -0.48, "r²SCAN": -0.42, "PBEsol": -0.38}, "parts_of_PBEsol's_change_eV": {"initial_state": -0.37, "final_state": -0.01}}], "near_atoms_angstrom": {"H290": [0.0, 0.0, 0.0], "Hf126": [-1.84, -0.67, 0.13], "Zr148": [0.01, 1.76, -1.25], "O188": [-1.88, 1.28, -0.62], "O137": [-0.67, -1.26, -1.97], "O159": [0.2, 2.45, 0.86], "O219": [-1.02, -2.52, 0.48], "O172": [1.68, 0.79, -2.17], "O134": [1.88, -1.13, 1.92], "O267": [-1.31, 0.91, 2.5], "Hf204": [0.16, -2.98, -1.14], "O279": [-0.79, 0.97, -3.07], "Si181": [-0.79, 2.42, 2.14], "O240": [1.76, -2.82, -0.06], "O210": [2.12, 1.51, 2.27], "O187": [-2.34, -1.26, 2.26], "O227": [-3.1, -1.33, -1.21]}, "PBEsol's initial-state changes of the near atoms' lines, with no hole, eV": {"Hf126 4f": -0.07, "Zr148 3d": -0.37, "O188 1s": 0.03, "O137 1s": 0.27, "O159 1s": -0.23, "O219 1s": 0.08, "O172 1s": -0.01, "O134 1s": -0.14, "O267 1s": -0.01, "Hf204 4f": -0.35, "O279 1s": -0.53, "Si181 2p": -0.11, "O240 1s": -0.32, "O210 1s": -0.09, "O187 1s": 0.02, "O227 1s": -0.46}}], "agreement_of_the_functionals_on_the_changes": {"margin": 0.1, "all methods": {"on_each_atom's_sign": {"agree": 4, "disagree": 0, "too_close_to_tell": 2}, "on_each_pair's_order": {"agree": 14, "disagree": 0, "too_close_to_tell": 1}}, "r²SCAN against HSE06": {"on_each_atom's_sign": {"agree": 4, "disagree": 0, "too_close_to_tell": 2}, "on_each_pair's_order": {"agree": 14, "disagree": 0, "too_close_to_tell": 1}, "mean_difference": 0.00167, "mean_absolute_difference_as_percent_of_the_mean_size": 5.0, "mean_absolute_difference_in_changes_between_atoms_as_percent_of_their_mean_size": 4.3}, "PBEsol against HSE06": {"on_each_atom's_sign": {"agree": 4, "disagree": 0, "too_close_to_tell": 2}, "on_each_pair's_order": {"agree": 14, "disagree": 0, "too_close_to_tell": 1}, "mean_difference": -0.02, "mean_absolute_difference_as_percent_of_the_mean_size": 16.0, "mean_absolute_difference_in_changes_between_atoms_as_percent_of_their_mean_size": 14.2}}, "median minutes for one hole on 32 CPUs, with each functional starting from the last one's orbitals": {"PBEsol": 3.6, "r²SCAN": 7.8, "HSE06": 241.9}, "run_times": ["single points of the ground state in VASP, in PBEsol, then r²SCAN, then HSE06, 3 runs (289 to 290 atoms): 4,895 to 6,890 s each on 32 vCPUs (AMD EPYC, Intel Xeon).", "single points with a core hole in VASP, in PBEsol, then r²SCAN, then HSE06, 12 runs (289 to 290 atoms): 3,644 to 15,587 s each on 32 vCPUs (AMD EPYC, Intel Xeon).", "single points with a core hole and no empty bands in VASP, from PBEsol's ground state, in PBEsol, then r²SCAN, then HSE06, 14 runs (289 to 290 atoms): 13,271 to 26,585 s each on 32 vCPUs (AMD EPYC, Intel Xeon).", "single points with a core hole and no empty bands in VASP, from PBEsol's ground state, in PBEsol, then r²SCAN, 3 runs (289 atoms): 1,214 to 1,298 s each on 32 vCPUs (AMD EPYC)."]}